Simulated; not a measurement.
{"formula": "KEuPO4", "space_group": "Pnma", "property": "magnetic ordering temperature, exchange couplings and magnons", "method": {"name": "r²SCAN+U (U = 5.4 eV on Eu) linear response, with a classical Monte Carlo", "program": "The DFT code and UppASD 6.0.2", "known_error": "It gave 0.5 to 2.9 times the measured one, and came within a quarter for none."}, "notes": ["These values belong to the calculated collinear order, which may well not be the real one, and another order would have others.", "The spins are turned slightly, with all the electrons free to relax, and the energy is mapped on E = −Σ J e·e over pairs of unit vectors, so a positive J favours parallel spins.", "The Curie–Weiss temperature is much rougher than an ordering temperature, and can have the wrong sign where couplings compete.", "A coupling's neighbours are the number of such pairs that an atom of its first site has, on average.", "With the same couplings, quantum spins S would have mean-field and Curie–Weiss temperatures (S + 1)/S times as large as these classical ones.", "The model leaves out the spins' dipolar energy, which matters where they order at a few kelvin.", "With a U the couplings and magnons may still be too strong. Classical spins order too low, which can hide that in the temperature.", "The remaining notes are on the crystal's structure and ground state.", "r²SCAN can make the volume of a compound of divalent Eu 5% too small.", "r²SCAN puts europium's filled 4f states too high, so the real gap may be much wider than r²SCAN's.", "r²SCAN can choose the wrong magnetic order, or give one to a crystal that really has none."], "caution": "The crystal's structure or ground state is in some doubt; see the notes after the results.", "values": {"curie_temperature_K": 1.4, "mean_field_temperature_K": 2.1, "curie_weiss_temperature_K": 2.1, "model_keeps_the_order": true, "magnon_bandwidth_meV": 0.26, "spin_wave_stiffness_meV_Å2": 0.53, "exchange_stiffness_pJ_per_m": 0.02, "mean_spins_with_what_they_induce_μB": {"Eu": 7.0}, "chief_couplings": [{"pair": "Eu–Eu", "distance_Å": 3.82, "neighbours": 2, "J_meV": 0.17}, {"pair": "Eu–Eu", "distance_Å": 4.68, "neighbours": 2, "J_meV": 0.03}, {"pair": "Eu–Eu", "distance_Å": 5.54, "neighbours": 2, "J_meV": 0.03}]}, "structure": {"cell": {"a": 7.335, "b": 5.539, "c": 9.638}, "sites": [["K", "4c", 0.1564, 0.25, 0.0845], ["Eu", "4c", -0.0024, 0.25, 0.6954], ["P", "4c", 0.2274, 0.25, 0.4167], ["O", "4c", 0.0175, 0.25, 0.4236], ["O", "4c", 0.306, 0.25, 0.5661], ["O", "8d", 0.2078, 0.5212, 0.8393]], "relaxed_in": "r²SCAN", "starting_structure": "a calculated one from the Materials Project"}, "ground_state": {"method": "r²SCAN", "program": "dft", "energy_above_hull_meV_per_atom": 0, "magnetic_order": "ferromagnetic", "kind_of_order_is_decided_in_this_method": false}, "notes_on_the_results": {"notes": ["Europium's couplings are weak, so they can be sensitive to the PAW data, to the U, and to the orbitals on which that acts, which here are orthogonalised pseudo-atomic ones.", "In this calculation it is an insulator.", "All of one atom's couplings add up to: Eu +0.53 meV. The model fades them out between 7 and 14 Å, and each sum is of the faded ones, though the chief couplings are given whole.", "In the model this order is stable against every small turn, so no spiral, canting or other order lies lower.", "The magnons are from linear spin-wave theory without anisotropy. Their stiffness is the geometric mean of three principal values that run from 0.38 to 0.77 meV Å².", "The response is on a k-mesh of 64 points, with a smearing of 0.05 eV.", "The remaining notes are on the crystal's structure and ground state.", "Going by its formulas, the lowest mixture of competing phases holds more trivalent Eu than the crystal does. r²SCAN binds that ion too weakly, and so puts the crystal too low against that mixture.", "The magnetic order is undecided, since the lowest states are too close to rank with confidence.", "The gap depends on the order: in r²SCAN and on the same k-points, another state, with opposed spins and no net moment, has a gap that is 0.17 eV wider."]}, "run_times": {"this_property": ["r²SCAN+U single point (28 atoms, 54 k-points, spin-polarised, light settings): 12 s on 16 vCPUs (AMD EPYC).", "r²SCAN+U single point with exchange couplings (28 atoms, 64 k-points, spin-polarised): 16 min on 8 vCPUs (Intel Xeon).", "UppASD, classical Heisenberg Monte Carlo temperature scan with the model's ground state and spin waves (4 spins and 224 couplings per cell, supercells of some thousands of spins): 2.4 min on 2 vCPUs (AMD EPYC).", "Together these used 2.3 vCPU-hours."]}}